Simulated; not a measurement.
{"formula": "BaAg2GeSe2S2", "space_group": "C2", "property": "electric field gradients and quadrupole couplings", "method": {"name": "r²SCAN+rVV10", "program": "dft", "known_error": "In our tests on 74 crystals, 83 quadrupole couplings of various elements lay typically 10% from the measured ones, and within 25% four times in five, though small ones can be far off."}, "notes": ["The gradients are for atoms at rest. Vzz is the tensor's principal value of largest size. A coupling is the size of eQVzz/h, for the isotope's tabulated quadrupole moment Q (Stone, IAEA, INDC(NDS)-0833, 2021).", "The remaining notes are on the crystal's structure and ground state.", "r²SCAN+rVV10 puts Cu's and Ag's filled d levels too high, so such a compound's gap is typically 0.6 to 1.1 eV too narrow, and can close."], "structure": {"cell": {"a": 10.651, "b": 7.109, "c": 6.9, "beta": 130.51}, "sites": [["Ag", "4c", 0.1905, 0, 0.1749], ["Ba", "2a", 0, 0.4958, 0], ["Ge", "2b", 0, 0.0167, 0.5], ["Se", "4c", 0.1592, 0.8143, 0.4641], ["S", "4c", 0.16, 0.1948, 0.8474]], "relaxed_in": "r²SCAN+rVV10", "starting_structure": "a calculated one from the Open Quantum Materials Database"}, "values": {"sites": {"Ag": {"Vzz_1e21_V_per_m2": -12.8, "asymmetry": 0.59}, "Ba": {"Vzz_1e21_V_per_m2": -3.32, "asymmetry": 0.44, "isotope": "137Ba", "quadrupole_coupling_size_MHz": 18.9, "highest_NQR_line_MHz": 9.77}, "Ge": {"Vzz_1e21_V_per_m2": 1.54, "asymmetry": 0.32, "isotope": "73Ge", "quadrupole_coupling_size_MHz": 7.3, "highest_NQR_line_MHz": 1.21}, "Se": {"Vzz_1e21_V_per_m2": 28.7, "asymmetry": 0.69}, "S": {"Vzz_1e21_V_per_m2": 12.7, "asymmetry": 0.67, "Vzz_axis": "towards a neighbouring Ge", "isotope": "33S", "quadrupole_coupling_size_MHz": 21.3, "highest_NQR_line_MHz": 11.4}}}, "ground_state": {"method": "r²SCAN+rVV10", "program": "dft", "energy_above_hull_meV_per_atom": 4, "magnetic_order": "none"}, "notes_on_the_results": {"notes": ["By Löwdin's projections, S's p orbital along the axis of Vzz holds 1.32 electrons, and the two across it 1.71 each on average. These counts move charge from anions to cations, so they compare only between sites with like neighbours, and to about 0.03 electron. In our tests such counts followed large changes of a gradient, but not always those of about 10%."]}, "run_times": {"this_property": ["r²SCAN+rVV10 single point with electric field gradients (8 atoms, 192 k-points): 22 s on 4 vCPUs (AMD EPYC).", "r²SCAN+rVV10 single point (8 atoms, 192 k-points): 41 s on 4 vCPUs (AMD EPYC).", "Together these used 4.2 vCPU-minutes."]}}